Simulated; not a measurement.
{"formula": "SrSn2GeBr8", "space_group": "P2/m", "property": "electric field gradients and quadrupole couplings", "method": {"name": "r²SCAN+rVV10", "program": "dft", "known_error": "In our tests on 74 crystals, 83 quadrupole couplings of various elements lay typically 10% from the measured ones, and within 25% four times in five, though small ones can be far off."}, "notes": ["The gradients are for atoms at rest. Vzz is the tensor's principal value of largest size. A coupling is the size of eQVzz/h, for the isotope's tabulated quadrupole moment Q (Stone, IAEA, INDC(NDS)-0833, 2021). A site's number counts its element's sites in the structure's order.", "Spin–orbit coupling is left out, which can move the gradients at and beside Sn. In our tests it moved some heavy elements' by next to nothing, and Bi's in Bi₂Se₃ by over half.", "The remaining notes are on the crystal's structure and ground state.", "The gap of a halide in r²SCAN+rVV10 is typically 25 to 35% too narrow, by our tests."], "caution": "Some of these results are doubtful; see the notes after them.", "structure": {"cell": {"a": 6.656, "b": 8.673, "c": 7.002, "beta": 90.33}, "sites": [["Sr", "1a", 0, 0, 0], ["Sn", "2l", 0.5, 0.2596, 0.5], ["Ge", "1b", 0, 0.5, 0], ["Br", "2m", 0.2526, 0, 0.6421], ["Br", "2n", 0.2351, 0.5, 0.6673], ["Br", "4o", 0.2474, 0.2683, 0.1495]], "relaxed_in": "r²SCAN+rVV10", "starting_structure": "a calculated one from the Alexandria database"}, "values": {"sites": {"Sr": {"Vzz_1e21_V_per_m2": -2.12, "asymmetry": 0.85, "isotope": "87Sr", "quadrupole_coupling_size_MHz": 15.7, "highest_NQR_line_MHz": 2.45}, "Sn": {"Vzz_1e21_V_per_m2": -1.43, "asymmetry": 0.36}, "Ge": {"Vzz_1e21_V_per_m2": -0.8, "asymmetry": 0.24, "isotope": "73Ge", "quadrupole_coupling_size_MHz": 3.78, "highest_NQR_line_MHz": 0.627}, "Br1": {"Vzz_1e21_V_per_m2": -14.7, "asymmetry": 0.17, "Vzz_axis": "at 85° to its shortest bond (to Sn)", "isotope": "79Br", "quadrupole_coupling_size_MHz": 110, "highest_NQR_line_MHz": 55.2}, "Br2": {"Vzz_1e21_V_per_m2": -22.4, "asymmetry": 0.93, "Vzz_axis": "at 79° to its shortest bond (to Ge)", "isotope": "79Br", "quadrupole_coupling_size_MHz": 167, "highest_NQR_line_MHz": 95.1}, "Br3": {"Vzz_1e21_V_per_m2": 19.7, "asymmetry": 0.78, "Vzz_axis": "at 21° to its shortest bond (to Ge)", "isotope": "79Br", "quadrupole_coupling_size_MHz": 147, "highest_NQR_line_MHz": 80.8}}}, "ground_state": {"method": "r²SCAN+rVV10", "program": "dft", "energy_above_hull_meV_per_atom": 57, "magnetic_order": "none"}, "notes_on_the_results": {"notes": ["By Löwdin's projections, Br1's p orbital along the axis of Vzz holds 1.90 electrons, and the two across it 1.74 each on average; Br2's p orbital along the axis of Vzz holds 1.93 electrons, and the two across it 1.70 each on average; Br3's p orbital along the axis of Vzz holds 1.65 electrons, and the two across it 1.86 each on average. These counts move charge from anions to cations, so they compare only between sites with like neighbours, and to about 0.03 electron. In our tests such counts followed large changes of a gradient, but not always those of about 10%.", "Where the asymmetry is near 1, Vzz's sign and axis say little."]}, "run_times": {"this_property": ["r²SCAN+rVV10 single point with electric field gradients (12 atoms, 96 k-points): 8 s on 16 vCPUs (AMD EPYC).", "r²SCAN+rVV10 single point (12 atoms, 96 k-points): 20 s on 16 vCPUs (Intel Xeon).", "Together these used 7.5 vCPU-minutes."]}}